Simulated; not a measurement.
{"formula": "Sr3LaPt8", "space_group": "R3m", "property": "plasma frequency and Fermi velocity", "method": {"name": "r²SCAN", "program": "The DFT code and BoltzTraP2 26.3.1", "known_error": "In our tests on 28 metals, its plasma frequencies missed the measured ones by 13% in the median and were mostly too high, most of all in the magnets Fe and FeSn, at 1.7 and 2.6 times the measured."}, "notes": ["BoltzTraP2 interpolated the bands from 663 irreducible k-points. The sums over the Fermi surface are at 300 K, without spin–orbit coupling. The plasma frequency is Drude's, unscreened. All electrons are taken to have one mean free path λ, which isn't calculated. Correlations that make electrons heavier are left out."], "structure": {"cell": {"a": 5.53, "c": 27.079}, "sites": [["Sr", "3a", 0, 0, 0], ["Sr", "3a", 0, 0, 0.1239], ["Sr", "3a", 0, 0, 0.4964], ["La", "3a", 0, 0, 0.6225], ["Pt", "3a", 0, 0, 0.3109], ["Pt", "3a", 0, 0, 0.8106], ["Pt", "9b", 0.1657, 0.8343, 0.8949], ["Pt", "9b", 0.1674, 0.8326, 0.3933]], "relaxed_in": "r²SCAN", "starting_structure": "a calculated one from the Alexandria database"}, "values": {"plasma_frequency_eV": 4.09, "rms_fermi_velocity_1e5_m_per_s": 3.62, "resistivity_times_mean_free_path_1e-16_ohm_m2": 11.9, "lowest_plasma_frequency_eV": 4.04, "highest_plasma_frequency_eV": 4.19, "resistivity_times_mean_free_path_along_best_axis_1e-16_ohm_m2": 11.3, "resistivity_times_mean_free_path_along_worst_axis_1e-16_ohm_m2": 12.2}, "ground_state": {"method": "r²SCAN", "program": "dft", "energy_above_hull_meV_per_atom": 2, "magnetic_order": "none"}, "notes_on_the_results": {"notes": ["The plasma frequency is 4.04 eV in the ab plane and 4.19 along c, with a root mean square of 4.09. On their own k-mesh, these sums have 0.97 states per eV and atom at the Fermi level.", "The resistivity times λ is 12.2 × 10⁻¹⁶ Ω m² in the ab plane and 11.3 along c, with a harmonic mean of 11.9."]}, "run_times": {"this_property": ["r²SCAN single point with band energies (12 atoms, 196 k-points, bands at 42 k-points): 42 s on 4 vCPUs (AMD EPYC).", "r²SCAN single point with band energies, 6 runs (12 atoms, 196 k-points): from 18 s (bands at 98 k-points) to 54 s (bands at 320 k-points) on 16 vCPUs (AMD EPYC), summing to 4.5 min.", "BoltzTraP2, band interpolation and Boltzmann transport, 4 runs (12 atoms): from 4 s (8 bands, 42 irreducible k-points) to 10 s (9 bands, 663 irreducible k-points) on 4 vCPUs (Intel Xeon), summing to 22 s.", "Together these used 76 vCPU-minutes."]}}